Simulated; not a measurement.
{"property": "binding of a point defect to a dislocation", "host": "GaP", "host_structure": "zinc-blende", "dislocation": "90° Shockley partial", "burgers_vector": "1/6⟨112⟩, 2.23 Å long", "line": "⟨110⟩", "glide_plane": "{111}", "core": "P core", "form": "glide set, with the double-period reconstruction", "defect": "N in place of P", "series": ["Substitutes for P, and its vacancy, at the 90° Shockley partial (P core; double period) in GaP, by defect", "N in place of P at the dislocations of GaP, by dislocation"], "definition": "The defect's energy in the perfect crystal less that at its best place found at the core, each over the same cell without it, so that a positive value means attraction. The defect is defined by the atoms added and removed, and may take any shape. The main value has the Fermi level at the middle of each method's own gap, and on each side the charge that HSE06 makes stable there, among those found. The cores' own bands keep their filling.", "cell": "A periodic cell of 576 atoms, 15.4 Å long along the line, has two straight dislocations of opposite sign, joined by a ribbon of intrinsic stacking fault. Each lies 19 Å from the nearest other, and the cell was strained to cancel its mean stress, except along the line. The two cores are chemically unlike, and can carry opposite charges, which shifts each one's electrostatic potential. One dislocation takes the defect.", "method": "Plane-wave PAW DFT in our DFT code, at 0 K, with no vibrations or spin–orbit coupling. Every run has a cutoff of 330 eV (the middle of its fade, and below the program's default for many elements) and Gaussian smearing of 0.01 eV. r²SCAN relaxed the structures, at its own lattice. The values in HSE06 and a dielectric-dependent r²SCAN hybrid (10.7% exact exchange, which is 1/ε∞ in r²SCAN) are single points on those. Each supercell's energy follows our DFT code's search for lower electronic states, magnetic ones included. The reference is a perfect supercell of 576 atoms with the same length along the line. Forces are under 0.02 eV/Å, at the k-point (¼, ¼, ¼). Charged cells have Kumagai and Oba's correction, with r²SCAN's static permittivity (a mean of 11.4), and the two cells are aligned by the potential at the atoms farthest from the cores. A charge counts only where our own test finds its carriers bound to the defect, and not spread through the cell or along a core. A carrier that only a hybrid's own relaxation would trap is missed.", "search": "At the core the learned potential PET-MAD made 64 relaxations, from unlike sites and from random leaps. At each charge of the main search another learned potential relaxed 44 starts. DFT relaxed 28 structures: the lowest of those and some sites picked for their strain or bonding, and at other charges its own lowest and some with a bond opened. The perfect crystal was searched likewise, with 5 in DFT.", "known_errors": "This kind of calculation missed its small check against measurements. In Si, r²SCAN binds neutral O 44% and neutral B 90% more strongly than measured, and neutral Au 53% more weakly, though measurements average over sites. A weaker check of sites, mostly against images of nitride alloys, passed with 9 of 10: in eight cases in GaN, AlN and diamond (four from one experiment) r²SCAN puts the solute on the observed side of the core, as its size alone would, and in GaN it picks the dislocation that gathers more Al, but not the one that gathers more Mg. Binding energies in other hosts, and the charge levels, are unchecked. In 15 repeats, a cell with 1.8 times the atoms changed r²SCAN's binding by 0.025 eV (3%) on average, and by up to 0.08 eV (20%) for a charged dopant in GaAs. In 5, a longer line changed it by 0.016 eV (1%) on average. In 29 random cases, two searches from different seeds, one twice as wide and neither with exchanges of atoms, gave main values within 0.05 eV in 25. For a vacancy and an interstitial in SiC they differed by 0.6 and 0.7 eV (19 and 66%). In 6 cases the energy at some charge differed by over 0.1 eV, so the other charges and the levels are less sure. On 67 bindings in 14 semiconductors, r²SCAN in VASP differed by 0.024 eV (2%) on average, and at most by 0.18 eV (43%), for Cu in InP. That leaves out five in which VASP ended in another spin state, and those in which it gave no value. In 58 tests of r²SCAN, PBEsol and RPBE on small cells, these settings gave forces within 0.5% of those at 600 eV with the default cores.", "doubts": ["Some of these results are doubtful; see the notes after them."], "charge": {"at_the_core": 0, "in_the_perfect_crystal": 0}, "binding_energy_eV": {"r²SCAN": 0.84, "HSE06": 0.86, "dielectric-dependent r²SCAN hybrid": 0.88}, "by_charge": {"+2": {"r²SCAN at the core": "leaves holes in a band", "r²SCAN in the perfect crystal": "leaves holes in a band"}, "0": {"r²SCAN at the core": "4 Ga at 1.98–2.03 Å, 0.0 μB", "r²SCAN in the perfect crystal": "4 Ga at 2.05–2.06 Å, 0.0 μB", "binding_eV": {"r²SCAN": 0.84, "HSE06": 0.86}}, "−1": {"r²SCAN at the core": "4 Ga at 1.98–2.04 Å, 1.0 μB", "r²SCAN in the perfect crystal": "4 Ga at 2.04–2.05 Å, 1.0 μB", "binding_eV": {"r²SCAN": 1.57}}, "−2": {"r²SCAN at the core": "3 Ga at 1.88–1.89 Å, 0.0 μB", "r²SCAN in the perfect crystal": "4 Ga at 2.04–2.05 Å, 0.0 μB, and metastable, as freeing carriers to a band gains 0.22 eV"}, "−3": {"r²SCAN at the core": "3 Ga at 1.87–1.90 Å, 1.0 μB, but not stable while the clean core is neutral, so the core itself may hold these carriers", "r²SCAN in the perfect crystal": "not calculated"}}, "charge_levels": {"about": "Transitions between the charges that count, in eV above the perfect crystal's valence edge, so with no shallow, hydrogen-like ones. HSE06 has only the charges that r²SCAN makes stable, or nearly so, in or near its gap, at the core or in the crystal. The core's are given only within the window in which the clean core stays neutral, as judged by the clean array's bands and by opening a bond to trap two carriers. Here it's narrowed by a deeper trap, which separate runs found by relaxing a guest's charged form without the guest.", "r²SCAN": {"crystal's_gap": 1.85, "in_the_perfect_crystal": "none found", "window": [0.45, 0.92], "at_the_core": {"0/−2": 0.88}, "binding_eV_with_the_Fermi_level_at_the_window's_ends": [0.84]}, "HSE06": {"crystal's_gap": 2.23, "in_the_perfect_crystal": "none found", "window": [0.52, 1.25], "at_the_core": {"0/−2": 1.21}, "binding_eV_with_the_Fermi_level_at_the_window's_ends": [0.86]}}, "by_place": {"about": "r²SCAN's binding at each unlike place that it relaxed, with the charge 0 there and in the perfect crystal. It leaves out 1 where the defect didn't hold that charge or the other dislocation changed, which may be lower.", "columns": ["x from the core's middle (Å)", "y", "the clean site's volume (% over the crystal's)", "nearest atoms", "binding (eV)"], "rows": [[-2.1, -3.4, -6.4, "4 Ga at 1.98–2.03 Å", 0.84], [1.2, -3.4, -5.5, "4 Ga at 2.00–2.05 Å", 0.64], [1.2, -3.4, -4.9, "4 Ga at 2.00–2.07 Å", 0.49], [-8.8, 9.4, 0.2, "4 Ga at 2.05–2.06 Å", -0.02, "between the dislocations"], [0.3, 3.0, 6.7, "4 Ga at 2.07–2.17 Å", -0.56], [0.9, -0.3, -1.4, "1 P + 3 Ga at 1.86–2.21 Å", -0.59]]}, "structures_in_r²SCAN": {"about": "Of the main states. Atoms are given in Å from the guest, with z along the line, and at the core y normal to {111}. The crystal's nearest neighbours are 2.36 Å apart. A Löwdin charge depends on its basis, and suits only a comparison of the two places.", "clean_core": {"period_ang": 7.71, "in_7.71_ang_of_line": {"rings_of_3_4_5_or_7_atoms": {"5": 4, "7": 8}, "atoms_without_their_four_usual_neighbours": {"P bonded to 3 Ga and 1 P": 4}}, "shortest_and_longest_bonds_ang": {"Ga–P": [2.29, 2.49], "P–P": [2.25, 2.25]}, "least_and_greatest_bond_angle_deg": [93, 133]}, "at_the_core": {"ang_from_the_core's_middle": 4.0, "side": "the extra half-plane's (compressed)", "clean_site's_Voronoi_volume_percent_over_the_crystal's": -6.4, "clean_site's_neighbours": {"Ga": 4}, "nearest_atoms": "4 Ga at 1.98–2.03 Å", "ang_off_its_site": 0.06, "host_atoms_that_moved_over_0.3_bonds": 0, "Lowdin_charge_e": -0.74, "moment_added_to_the_cell_muB": 0.0, "atoms": ["N 0.00 0.00 0.00", "Ga 1.85 0.69 0.19", "Ga -0.91 0.70 1.65", "Ga -0.02 -2.02 -0.01", "Ga -0.84 0.76 -1.69", "P 1.50 3.05 0.74", "P -0.56 3.06 1.60", "P 3.16 0.00 -1.69", "P -3.11 0.14 -1.91", "P -3.15 0.10 1.85", "P 1.05 -2.97 1.88", "P -2.18 -2.97 -0.03", "P 1.04 -2.99 -1.90", "P 3.17 0.02 2.01", "P 0.07 0.13 3.77", "P 0.08 0.13 -3.78", "P -0.62 3.18 -1.97"]}, "in_the_perfect_crystal": {"nearest_atoms": "4 Ga at 2.05–2.06 Å", "ang_off_its_site": 0.0, "host_atoms_that_moved_over_0.3_bonds": 0, "Lowdin_charge_e": -0.72, "moment_added_to_the_cell_muB": 0.0, "relaxation_volume_from_the_cell's_pressure_ang3": -21.8, "atoms": ["N 0.00 0.00 0.00", "Ga 1.94 0.68 0.00", "Ga 0.00 -2.05 0.00", "Ga -0.97 0.68 1.68", "Ga -0.97 0.68 -1.68", "P 1.09 -3.07 -1.89", "P 1.09 -3.07 1.89", "P 3.26 0.00 1.89", "P 3.26 0.00 -1.89", "P -3.26 0.00 1.88", "P -3.26 0.00 -1.88", "P -1.08 3.07 1.88", "P -1.08 3.07 -1.88", "P -2.17 -3.07 0.00", "P 2.17 3.07 0.00", "P 0.00 0.00 3.78", "P 0.00 0.00 -3.78"]}}, "notes_on_the_results": {"doubts": ["In r²SCAN the clean cell would itself take up charge at that Fermi level, so the neutral line isn't the true reference there."]}, "run_times": ["r²SCAN relaxation of the host alone in the dipole's cell, with a search for lower electronic states, in our DFT code (576 atoms): 44 s on one H200.", "a search of a defect's sites and shapes, with the learned potential PET-MAD, 2 runs (576 atoms): 265 to 373 s each on 16 vCPUs (AMD EPYC, AMD EPYC 9755).", "r²SCAN relaxation of the defect in the dipole's cell, with a search for lower electronic states, in our DFT code, 28 runs (576 atoms): 43 to 378 s each on one H100.", "relaxations with a learned potential, and not DFT, 9 runs (576 atoms): 5 to 15 s each on one shared H100.", "r²SCAN relaxation of the host after the guest has left, in the dipole's cell, with a search for lower electronic states, in our DFT code, 2 runs (576 atoms): 62 to 74 s each on one H100.", "HSE06 single point of the defect in the dipole's cell, with a search for lower electronic states, in our DFT code, 3 runs (576 atoms): 95 to 104 s each on one H100.", "HSE06 single point of the host alone in the dipole's cell, with a search for lower electronic states, in our DFT code (576 atoms): 79 s on one H200.", "r²SCAN relaxation of carriers that the clean core traps, in the dipole's cell, with a search for lower electronic states, in our DFT code, 2 runs (576 atoms): 50 to 233 s each on one H100.", "HSE06 single point of carriers that the clean core traps, in the dipole's cell, with a search for lower electronic states, in our DFT code (576 atoms): 93 s on one H100.", "dielectric-dependent r²SCAN hybrid single point of the defect in the dipole's cell, with a search for lower electronic states, in our DFT code (576 atoms): 122 s on one H100.", "dielectric-dependent r²SCAN hybrid single point of the host alone in the dipole's cell, with a search for lower electronic states, in our DFT code (576 atoms): 105 s on one H200.", "r²SCAN relaxation of the host alone in the perfect supercell, with a search for lower electronic states, in our DFT code (576 atoms): 35 s on one H200.", "r²SCAN relaxation of the defect in the perfect supercell, with a search for lower electronic states, in our DFT code, 5 runs (576 atoms): 45 to 160 s each on one H100.", "HSE06 single point of the defect in the perfect supercell, with a search for lower electronic states, in our DFT code, 3 runs (576 atoms): 93 to 228 s each on one H100.", "HSE06 single point of the host alone in the perfect supercell, with a search for lower electronic states, in our DFT code (576 atoms): 79 s on one H200.", "dielectric-dependent r²SCAN hybrid single point of the defect in the perfect supercell, with a search for lower electronic states, in our DFT code (576 atoms): 127 s on one H100.", "dielectric-dependent r²SCAN hybrid single point of the host alone in the perfect supercell, with a search for lower electronic states, in our DFT code (576 atoms): 112 s on one H200."]}